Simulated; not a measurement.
{"formula": "Sc3InN", "space_group": "Pm-3m", "property": "surface energy and work function", "of": {"face": "(1 1 1)", "termination": "half a plane of N, with Sc3In at 1.29 Å beneath it as cut"}, "method": {"name": "r²SCAN on a slab", "program": "dft", "known_error": "In our r²SCAN tests, work functions were 0.2 eV too low on average and up to 0.7 (37 faces of 16 crystals), and five elements' mean surface energies within 21% of measurement; compounds' are untested."}, "notes": ["The surface stress is rough: in our test on one face of a metal, it went from 0.8 to 1.9 N/m with the mesh and the thickness.", "The cut leaves half of one plane on each side, and a face that ends in a whole plane can have very different values.", "The cut breaks 17.5 Sc–In (3.15 Å), 17.5 Sc–Sc (3.15 Å) and 8.7 Sc–N (2.23 Å) bonds per nm², for the two new faces together.", "The slab is bare and stoichiometric. A learned potential (PET-OMat) chose its cut and starting positions, from which r²SCAN relaxed it. A reconstruction may have been missed, and no other thickness was tried."], "values": {"surface_energy_J_per_m2": 1.8, "work_function_eV": 4.24, "tensile_surface_stress_averaged_over_directions_N_per_m": 0.4, "outer_atoms_move_out_from_slab_middle_A": {"N": -0.41}}, "structure": {"cell": {"a": 4.455}, "sites": [["Sc", "3c", 0, 0.5, 0.5], ["In", "1a", 0, 0, 0], ["N", "1b", 0.5, 0.5, 0.5]], "relaxed_in": "r²SCAN", "starting_structure": "a measured one from the Crystallography Open Database", "slab": {"atoms": 60, "thickness_A": 15.4, "surface_cell": {"a": 6.3, "b": 10.91, "gamma": 90.0}}}, "ground_state": {"method": "r²SCAN", "program": "dft", "energy_above_hull_meV_per_atom": 0, "magnetic_order": "none"}, "notes_on_the_results": {"notes": ["Another cut of this face gives 1.82 J/m², as the mean of its two sides."]}, "run_times": {"this_property": ["The learned potential PET-OMat, first guess at the structure, which DFT may not use (5 atoms): 9 s on 4 vCPUs (AMD EPYC).", "The learned potential PET-OMat, screening and relaxations of candidate slabs, 3 runs (at most 112 atoms): from 24 s (1 face) to 63 s (7 faces) on 16 vCPUs (Intel Xeon), summing to 1.9 min.", "r²SCAN relaxation in a fixed cell, 5 runs (cell with vacuum): from 75 s (15 atoms, 81 k-points, 5 steps) to 19 min (60 atoms, 24 k-points, 6 steps) on 16 vCPUs, summing to 31 min.", "r²SCAN single point, 4 runs: from 24 s (5 atoms, 2,535 k-points) to 72 s (15 atoms, 169 k-points, cell with vacuum) on 4 vCPUs (Intel Xeon), summing to 3.7 min.", "r²SCAN single point, 5 runs: from 39 s (30 atoms, 81 k-points, cell with vacuum) to 4.1 min (60 atoms, 45 k-points, cell with vacuum) on 16 vCPUs, summing to 8.4 min.", "Together these used 11 vCPU-hours.", "These runs were for 5 cuts of its faces together."]}}